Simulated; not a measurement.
{"formula": "Sc2HfCo3", "space_group": "P4/mmm", "property": "plasma frequency and Fermi velocity", "method": {"name": "r²SCAN", "program": "The DFT code and BoltzTraP2 26.3.1", "known_error": "In our tests on 28 metals, its plasma frequencies missed the measured ones by 13% in the median and were mostly too high, most of all in the magnets Fe and FeSn, at 1.7 and 2.6 times the measured."}, "notes": ["BoltzTraP2 interpolated the bands from 216 irreducible k-points. The sums over the Fermi surface are at 300 K, without spin–orbit coupling. The plasma frequency is Drude's, unscreened. All electrons are taken to have one mean free path λ, which isn't calculated. Correlations that make electrons heavier are left out.", "These are the figures of the magnetic order that is given, and can change much with that order.", "The remaining notes are on the crystal's structure and ground state.", "r²SCAN can give a metal moments that are too large, or that the real one lacks, and can choose the wrong order."], "values": {"plasma_frequency_eV": 4.53, "rms_fermi_velocity_1e5_m_per_s": 5.91, "resistivity_times_mean_free_path_1e-16_ohm_m2": 14.6, "lowest_plasma_frequency_eV": 4.52, "highest_plasma_frequency_eV": 4.53, "resistivity_times_mean_free_path_along_best_axis_1e-16_ohm_m2": 14.2, "resistivity_times_mean_free_path_along_worst_axis_1e-16_ohm_m2": 15.3, "spin_polarisation_of_current_percent": 61}, "structure": {"cell": {"a": 3.148, "c": 9.464}, "sites": [["Sc", "2g", 0, 0, 0.3355], ["Hf", "1a", 0, 0, 0], ["Co", "1d", 0.5, 0.5, 0.5], ["Co", "2h", 0.5, 0.5, 0.1599]], "relaxed_in": "r²SCAN", "starting_structure": "a calculated one from the Open Quantum Materials Database"}, "ground_state": {"method": "r²SCAN", "program": "dft", "energy_above_hull_meV_per_atom": 0, "magnetic_order": "ferromagnetic"}, "notes_on_the_results": {"notes": ["The plasma frequency is 4.53 eV in the ab plane and 4.52 along c, with a root mean square of 4.53.", "The resistivity times λ is 14.2 × 10⁻¹⁶ Ω m² in the ab plane and 15.3 along c, with a harmonic mean of 14.6.", "The mean plasma frequency is 4.07 eV for the majority spin and 1.99 eV for the minority spin, which add in squares. In these sums the two spins have 0.26 and 0.09 states per eV and atom, with root-mean-square velocities of 6.14 and 5.15 × 10⁵ m/s. With one relaxation time, the current's spin polarisation is 61%, in favour of the majority spin."]}, "run_times": {"this_property": ["r²SCAN single point with band energies (6 atoms, 968 k-points, bands at 90 k-points, spin-polarised): 25 s on 4 vCPUs (AMD EPYC).", "r²SCAN single point with band energies, 2 runs (6 atoms, 968 k-points, spin-polarised): 8 s (bands at 216 k-points) and 13 s (bands at 320 k-points) on 16 vCPUs (AMD EPYC).", "BoltzTraP2, band interpolation and Boltzmann transport, 2 runs (6 atoms, 10 bands): 17 s (90 irreducible k-points) and 17 s (216 irreducible k-points) on 4 vCPUs (Intel Xeon).", "Together these used 9.5 vCPU-minutes."]}}